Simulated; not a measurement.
{"formula": "MoO3", "space_group": "P2_1/m", "property": "Seebeck coefficient against doping and temperature", "of": {"carriers": "electrons"}, "method": {"name": "Boltzmann equation at a constant relaxation time, on HSE06's bands with spin–orbit coupling, as our own script fitted them to its levels and r²SCAN's", "program": "The DFT code and BoltzTraP2 26.3.1"}, "notes": ["BoltzTraP2 interpolated the bands from 476 k-points that symmetry leaves distinct, and misses further points near the edges by about 1 meV.", "Each mass is that of one parabolic band with as many electrons and the same conductivity or Seebeck coefficient.", "While one sign of carrier conducts, the coefficient depends on how the relaxation time changes with energy, and not on its length. The second set of values has scattering in proportion to the density of states, which in doped crystals missed measurements by more, nearly always falling short, and sometimes had the wrong sign.", "The highest power factor is sought among the dopings of 10¹⁷ to 10²¹ per cm³ that give the coefficient the carriers' own sign, and leave the Fermi level within 0.5 eV of the gap.", "Doping only moves the Fermi level in the static crystal's bands, which is crude at 10²¹ per cm³. Phonon drag and polarons are left out, and whether the crystal can be so doped or so heated isn't calculated.", "The remaining notes are on the crystal's structure and ground state.", "The gap in r²SCAN+rVV10 is typically 20 to 30% too narrow, by our tests."], "caution": "Some of these results are doubtful; see the notes after them.", "structure": {"cell": {"a": 3.906, "b": 3.677, "c": 7.076, "beta": 103.56}, "sites": [["Mo", "2e", 0.1672, 0.25, 0.2102], ["O", "2e", 0.2275, 0.25, 0.4517], ["O", "2e", 0.5961, 0.25, 0.1778], ["O", "2e", 0.9438, 0.25, 0.8674]], "relaxed_in": "r²SCAN+rVV10", "starting_structure": "a calculated one from the Materials Project"}, "values": {"net_doping_per_cm3": [1e+18, 1e+19, 1e+20, 1e+21], "seebeck_coefficient_microvolt_per_K": {"300 K": [-590, -392, -202, -60], "600 K": [-678, -480, -285, -108], "900 K": [-726, -528, -331, -146]}, "seebeck_coefficient_with_scattering_by_density_of_states_microvolt_per_K": {"300 K": [-545, -348, -158, -50], "600 K": [-632, -434, -241, -80], "900 K": [-682, -484, -288, -107]}, "seebeck_coefficient_by_axis_microvolt_per_K": {"best conducting": {"300 K": [-590, -393, -203, -62], "600 K": [-681, -483, -288, -113], "900 K": [-732, -534, -337, -153]}, "second": {"300 K": [-589, -391, -201, -57], "600 K": [-674, -475, -280, -98], "900 K": [-716, -518, -320, -131]}, "third": {"300 K": [-529, -332, -145, -31], "600 K": [-626, -428, -237, -111], "900 K": [-712, -514, -323, -184]}}, "conductivity_over_relaxation_time_1e18_per_ohm_m_s": {"300 K": [0.027, 0.27, 2.7, 25], "600 K": [0.026, 0.26, 2.6, 24], "900 K": [0.025, 0.25, 2.4, 23]}, "conductivity_over_relaxation_time_by_axis_1e18_per_ohm_m_s": {"best conducting": {"300 K": [0.051, 0.51, 5.1, 49], "600 K": [0.05, 0.5, 4.9, 47], "900 K": [0.048, 0.48, 4.8, 46]}, "second": {"300 K": [0.03, 0.3, 3.0, 27], "600 K": [0.028, 0.28, 2.8, 25], "900 K": [0.026, 0.26, 2.5, 23]}, "third": {"300 K": [0.00052, 0.0051, 0.041, 0.17], "600 K": [0.00031, 0.003, 0.028, 0.18], "900 K": [0.00024, 0.0024, 0.023, 0.2]}}, "fermi_level_above_the_conduction_band_bottom_eV": {"300 K": [-0.12, -0.05, 0.02, 0.16], "600 K": [-0.28, -0.16, -0.04, 0.15], "900 K": [-0.47, -0.29, -0.11, 0.12]}, "conductivity_mass_in_electron_masses": {"300 K": [1.0, 1.0, 1.0, 1.1], "600 K": [1.1, 1.1, 1.1, 1.2], "900 K": [1.1, 1.1, 1.2, 1.2]}, "seebeck_mass_in_electron_masses": {"300 K": [2.1, 2.1, 2.1, 2.1], "600 K": [2.1, 2.1, 2.1, 2.0], "900 K": [2.0, 2.0, 2.0, 2.0]}, "highest_power_factor_over_relaxation_time_1e10_W_per_m_K2_s": {"300 K": 13, "600 K": 31, "900 K": 49}, "doping_at_that_power_factor_per_cm3": {"300 K": 4e+20, "600 K": 5e+20, "900 K": 8e+20}, "seebeck_coefficient_at_that_power_factor_microvolt_per_K": {"300 K": -117, "600 K": -154, "900 K": -160}, "gap_of_these_bands_eV": 3.29}, "ground_state": {"method": "r²SCAN+rVV10", "program": "dft", "energy_above_hull_meV_per_atom": 24, "magnetic_order": "none"}, "notes_on_the_results": {"notes": ["The bands are r²SCAN's, corrected by a fit to HSE06's own levels at 67 k-points. Near the edges the fit misses a point that is left out of it by about 2 meV, on average.", "The bands have a gap of 3.29 eV, against a gap of 2.33 eV in r²SCAN with spin–orbit coupling.", "Within 0.3 eV of their bottom, the conduction bands have minima at the zone-boundary point k = (0, 0, 0.5) (one valley) and at Γ (one valley, 0.08 eV higher). Here k is in the reciprocal axes of the conventional cell. Valleys with a barrier of under 15 meV between them count as one.", "The values without an axis are for grains of all orientations side by side. In so low a symmetry the axes are the conductivity's principal ones, which are found anew at each doping and temperature. It can conduct under 5% as well along the third as it does at best, so the coefficient there is of little use.", "The remaining notes are on the crystal's structure and ground state.", "The crystal lies 24 meV per atom above another structure of this formula, in space group P2_1/c."], "on_the_method": {"known_error": "In our only tests with gaps over 1 eV in r²SCAN, on three oxides and TiCoSb, whose gaps reach 2.2 eV, it fell short of all 14 measured coefficients, typically by a third."}}, "run_times": {"this_property": ["r²SCAN single point, 2 runs (8 atoms): 6 s (90 k-points) and 10 s (384 k-points) on 4 vCPUs (AMD EPYC).", "r²SCAN single point with band energies, 3 runs (8 atoms, 90 k-points): from 7 s (bands at 32 k-points) to 9 s (bands at 180 k-points) on 4 vCPUs (AMD EPYC), summing to 23 s.", "r²SCAN+SOC single point with band energies, 6 runs (8 atoms, 90 k-points): from 5 s (bands at 21 k-points) to 13 s (bands at 117 k-points) on 16 vCPUs (AMD EPYC), summing to 58 s.", "r²SCAN+SOC single point with band energies (8 atoms, 90 k-points, bands at 4 k-points): 10 s on 4 vCPUs (AMD EPYC).", "Gaussian-process model of a hybrid's correction to the bands, 3 runs: 1 to 2 s each on 4 vCPUs (AMD EPYC), summing to 5 s.", "HSE06+SOC single point with band energies, 2 runs (8 atoms, 60 k-points, light settings): 49 s (bands at 20 k-points) and 52 s (bands at 26 k-points) on 16 vCPUs (AMD EPYC).", "BoltzTraP2, band interpolation and Boltzmann transport (8 atoms, 7 bands, 476 irreducible k-points): 10 s on 4 vCPUs (AMD EPYC).", "BoltzTraP2, band interpolation and search for valleys (8 atoms, 7 bands, 476 irreducible k-points): 6 s on 4 vCPUs (AMD EPYC).", "Together these used 47 vCPU-minutes."]}}